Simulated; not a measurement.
{"property": "binding of a point defect to a dislocation", "host": "AlSb", "host_structure": "zinc-blende", "dislocation": "30° Shockley partial", "burgers_vector": "1/6⟨112⟩, 2.52 Å long", "line": "⟨110⟩", "glide_plane": "{111}", "core": "Sb core", "form": "glide set, with its core atoms paired along the line", "defect": "interstitial H", "series": ["Interstitials at the 30° Shockley partial (Sb core) in AlSb, by defect", "Interstitial H at the dislocations of AlSb, by dislocation"], "definition": "The defect's energy in the perfect crystal less that at its best place found at the core, each over the same cell without it, so that a positive value means attraction. The defect is defined by the atoms added and removed, and may take any shape. The main value has the Fermi level at the middle of each method's own gap, and on each side the charge that HSE06 makes stable there, among those found. The cores' own bands keep their filling.", "cell": "A periodic cell of 576 atoms, 17.5 Å long along the line, has two straight dislocations of opposite sign, joined by a ribbon of intrinsic stacking fault. Each lies 21 Å from the nearest other, and the cell was strained to cancel its mean stress, except along the line. The two cores are chemically unlike, and can carry opposite charges, which shifts each one's electrostatic potential. One dislocation takes the defect.", "method": "Plane-wave PAW DFT in our DFT code, at 0 K, with no vibrations or spin–orbit coupling. Every run has a cutoff of 330 eV (the middle of its fade, and below the program's default for many elements), with our DFT code's larger frozen core for Sb, and Gaussian smearing of 0.01 eV. r²SCAN relaxed the structures, at its own lattice. The values in HSE06 and a dielectric-dependent r²SCAN hybrid (9.7% exact exchange, which is 1/ε∞ in r²SCAN) are single points on those. Each supercell's energy follows our DFT code's search for lower electronic states, magnetic ones included. The reference is a perfect supercell of 576 atoms with the same length along the line. Forces are under 0.02 eV/Å, at the k-point (¼, ¼, ¼). Charged cells have Kumagai and Oba's correction, with r²SCAN's static permittivity (a mean of 11.6), and the two cells are aligned by the potential at the atoms farthest from the cores. A charge counts only where our own test finds its carriers bound to the defect, and not spread through the cell or along a core. A carrier that only a hybrid's own relaxation would trap is missed.", "search": "At the core the learned potential PET-MAD made 96 relaxations, from unlike hollows and other places and from random leaps. At each charge of the main search another learned potential relaxed 76 starts. DFT relaxed 22 structures: the lowest of those, and at other charges its own lowest and some with a bond opened. The perfect crystal was searched likewise, with 14 in DFT.", "known_errors": "This kind of calculation missed its small check against measurements. In Si, r²SCAN binds neutral O 44% and neutral B 90% more strongly than measured, and neutral Au 53% more weakly, though measurements average over sites. A weaker check of sites, mostly against images of nitride alloys, passed with 9 of 10: in eight cases in GaN, AlN and diamond (four from one experiment) r²SCAN puts the solute on the observed side of the core, as its size alone would, and in GaN it picks the dislocation that gathers more Al, but not the one that gathers more Mg. Binding energies in other hosts, and the charge levels, are unchecked. In 15 repeats, a cell with 1.8 times the atoms changed r²SCAN's binding by 0.025 eV (3%) on average, and by up to 0.08 eV (20%) for a charged dopant in GaAs. In 5, a longer line changed it by 0.016 eV (1%) on average. In 29 random cases, two searches from different seeds, one twice as wide and neither with exchanges of atoms, gave main values within 0.05 eV in 25. For a vacancy and an interstitial in SiC they differed by 0.6 and 0.7 eV (19 and 66%). In 6 cases the energy at some charge differed by over 0.1 eV, so the other charges and the levels are less sure. On 67 bindings in 14 semiconductors, r²SCAN in VASP differed by 0.024 eV (2%) on average, and at most by 0.18 eV (43%), for Cu in InP. That leaves out five in which VASP ended in another spin state, and those in which it gave no value. In 58 tests of r²SCAN, PBEsol and RPBE on small cells, these settings gave forces within 0.5% of those at 600 eV with the default cores.", "doubts": ["A charged defect's binding here includes the electrostatic potential of a charged line, which depends on the distance to the other core, and in a real crystal on its screening.", "Some of these results are doubtful; see the notes after them."], "charge": {"at_the_core": -1, "in_the_perfect_crystal": -1}, "binding_energy_eV": {"r²SCAN": 0.91, "HSE06": 0.89, "dielectric-dependent r²SCAN hybrid": 0.96}, "agreement": "All find attraction. They span 0.07 eV, or 8% of their mean size.", "by_charge": {"+3": {"r²SCAN at the core": "leaves holes in a band", "r²SCAN in the perfect crystal": "leaves holes in a band"}, "+1": {"r²SCAN at the core": "1 Sb + 1 Al at 1.81–1.90 Å, 0.0 μB", "r²SCAN in the perfect crystal": "1 Sb + 1 Al at 1.77–1.78 Å, 0.0 μB", "binding_eV": {"r²SCAN": 0.05, "HSE06": 0.05}}, "0": {"r²SCAN at the core": "1 Sb at 1.74 Å, 1.0 μB", "r²SCAN in the perfect crystal": "1 Al + 1 Sb at 1.64–2.03 Å, 1.0 μB", "binding_eV": {"r²SCAN": 0.97}}, "−1": {"r²SCAN at the core": "1 Sb at 1.72 Å, 0.0 μB", "r²SCAN in the perfect crystal": "2 Al at 1.84 Å, 0.0 μB", "binding_eV": {"r²SCAN": 0.91, "HSE06": 0.89}}, "−2": {"r²SCAN at the core": "1 Sb at 1.72 Å, 1.0 μB, but not stable while the clean core is neutral, so the core itself may hold these carriers", "r²SCAN in the perfect crystal": "not calculated"}, "−3": {"r²SCAN at the core": "1 Sb at 1.72 Å, 0.0 μB, but not stable while the clean core is neutral, so the core itself may hold these carriers", "r²SCAN in the perfect crystal": "leaves electrons in a band"}}, "charge_levels": {"about": "Transitions between the charges that count, in eV above the perfect crystal's valence edge, so with no shallow, hydrogen-like ones. HSE06 has only the charges that r²SCAN makes stable in or near its gap, at the core or in the crystal. The core's are given only within the window in which the clean core stays neutral, as judged by the clean array's bands and by opening a bond to trap two carriers.", "r²SCAN": {"crystal's_gap": 1.52, "in_the_perfect_crystal": {"+1/−1": 0.48}, "window": [0.14, 0.78], "at_the_core": "none found", "binding_eV_with_the_Fermi_level_at_the_window's_ends": [0.23, 0.91]}, "HSE06": {"crystal's_gap": 1.79, "in_the_perfect_crystal": {"+1/−1": 0.69}, "window": [0.14, 1.01], "at_the_core": {"+1/0": 0.24, "0/−1": 0.28}, "binding_eV_with_the_Fermi_level_at_the_window's_ends": [0.05, 0.89]}}, "by_place": {"about": "r²SCAN's binding at each unlike place that it relaxed, with the charge +1 there and in the perfect crystal. It leaves out 4 where the defect didn't hold that charge or the other dislocation changed, which may be lower.", "columns": ["x from the core's middle (Å)", "y", "the clean site's volume (% over the crystal's)", "nearest atoms", "binding (eV)"], "rows": [[1.2, 2.8, 2.5, "1 Sb + 1 Al at 1.81–1.90 Å", 0.05], [1.2, 2.8, 3.9, "1 Sb + 1 Al at 1.81–1.90 Å", 0.05]]}, "structures_in_r²SCAN": {"about": "Of the main states. Atoms are given in Å from the guest, with z along the line, and at the core y normal to {111}. The crystal's nearest neighbours are 2.68 Å apart. An interstitial's clean site is the six nearest atoms of the clean cell. A Löwdin charge depends on its basis, and suits only a comparison of the two places.", "clean_core": {"period_ang": 8.74, "in_8.74_ang_of_line": {"rings_of_3_4_5_or_7_atoms": {"5": 3}, "atoms_without_their_four_usual_neighbours": {"Sb bonded to 3 Al and 1 Sb": 2}}, "shortest_and_longest_bonds_ang": {"Al–Sb": [2.63, 2.77], "Sb–Sb": [2.93, 2.93]}, "least_and_greatest_bond_angle_deg": [92, 124]}, "at_the_core": {"ang_from_the_core's_middle": 1.0, "side": "the extra half-plane's (compressed)", "clean_site's_Voronoi_volume_percent_over_the_crystal's": 5.0, "electron's_potential_energy_at_the_clean_site_over_the_far_atoms'_eV": -0.38, "nearest_atoms": "1 Sb at 1.72 Å", "host_atoms_that_moved_over_0.3_bonds": 2, "Lowdin_charge_e": -0.07, "moment_added_to_the_cell_muB": 0.0, "charge_correction_eV": 0.06, "atoms": ["H 0.00 0.00 0.00", "Sb -0.32 -0.05 -1.68", "Al 1.93 0.99 2.08", "Sb -0.35 -0.08 3.16", "Sb 3.22 0.13 -0.15", "Al -2.72 1.08 -1.54", "Al 2.01 1.04 -2.41", "Al -0.35 -2.71 -1.95", "Sb 0.89 -3.49 0.25", "Al -0.35 -2.69 2.51", "Sb -3.88 0.12 0.66", "Al -2.73 1.06 2.92", "Al 3.37 -2.55 -0.02", "Sb 1.66 3.62 1.52", "Sb -2.27 3.71 -1.10", "Al 0.32 4.50 -0.74", "Al -4.05 -2.56 0.47"]}, "in_the_perfect_crystal": {"nearest_atoms": "2 Al at 1.84 Å", "host_atoms_that_moved_over_0.3_bonds": 0, "Lowdin_charge_e": -0.22, "moment_added_to_the_cell_muB": 0.0, "charge_correction_eV": 0.06, "atoms": ["H 0.00 0.00 0.00", "Al -0.11 1.82 0.20", "Al 0.83 -0.83 -1.42", "Sb 1.21 1.70 -2.08", "Al -2.76 -1.15 0.30", "Al 1.13 -1.15 2.56", "Sb -1.51 -2.03 -1.88", "Sb 2.39 -2.03 0.38", "Sb -2.76 1.51 0.29", "Sb 1.14 1.51 2.53", "Sb -1.42 -2.01 2.47"]}}, "notes_on_the_results": {"doubts": ["Atoms over two bonds from the defect moved by up to 1.6 Å, so the core has shifted or been rebuilt, and the value holds for one defect in each 17 Å of line."]}, "run_times": ["r²SCAN relaxation of the host alone in the dipole's cell, with a search for lower electronic states, in our DFT code (576 atoms): 37 s on one H100.", "a search of a defect's sites and shapes, with the learned potential PET-MAD, 2 runs (576 atoms): 290 to 405 s each on 16 vCPUs (AMD EPYC).", "r²SCAN relaxation of the defect in the dipole's cell, with a search for lower electronic states, in our DFT code, 22 runs (577 atoms): 36 to 188 s each on one H100.", "relaxations with a learned potential, and not DFT, 11 runs (577 atoms): 14 to 26 s each on one shared H100.", "r²SCAN relaxation of the host after the guest has left, in the dipole's cell, with a search for lower electronic states, in our DFT code, 4 runs (576 atoms): 41 to 52 s each on one H100.", "HSE06 single point of the defect in the dipole's cell, with a search for lower electronic states, in our DFT code, 4 runs (577 atoms): 64 to 70 s each on one H100.", "HSE06 single point of the host alone in the dipole's cell, with a search for lower electronic states, in our DFT code (576 atoms): 66 s on one H100.", "r²SCAN relaxation of carriers that the clean core traps, in the dipole's cell, with a search for lower electronic states, in our DFT code, 2 runs (576 atoms): 40 to 42 s each on one H100.", "HSE06 single point of carriers that the clean core traps, in the dipole's cell, with a search for lower electronic states, in our DFT code (576 atoms): 70 s on one H100.", "dielectric-dependent r²SCAN hybrid single point of the defect in the dipole's cell, with a search for lower electronic states, in our DFT code (577 atoms): 92 s on one H100.", "dielectric-dependent r²SCAN hybrid single point of the host alone in the dipole's cell, with a search for lower electronic states, in our DFT code (576 atoms): 89 s on one H100.", "r²SCAN relaxation of the host alone in the perfect supercell, with a search for lower electronic states, in our DFT code (576 atoms): 31 s on one H100.", "r²SCAN relaxation of the defect in the perfect supercell, with a search for lower electronic states, in our DFT code, 13 runs (577 atoms): 36 to 71 s each on one H100.", "r²SCAN relaxation of the defect in the perfect supercell, with a search for lower electronic states, in our DFT code (577 atoms): 2,319 s on 32 vCPUs (AMD EPYC 9755).", "HSE06 single point of the defect in the perfect supercell, with a search for lower electronic states, in our DFT code, 2 runs (577 atoms): 66 s each on one H100.", "HSE06 single point of the host alone in the perfect supercell, with a search for lower electronic states, in our DFT code (576 atoms): 67 s on one H100.", "dielectric-dependent r²SCAN hybrid single point of the defect in the perfect supercell, with a search for lower electronic states, in our DFT code (577 atoms): 94 s on one H100.", "dielectric-dependent r²SCAN hybrid single point of the host alone in the perfect supercell, with a search for lower electronic states, in our DFT code (576 atoms): 93 s on one H100."]}